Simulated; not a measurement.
{"formula": "ZnInAlSe4", "space_group": "I-4", "property": "dielectric response", "method": {"name": "r²SCAN perturbation theory for the field, and r²SCAN+rVV10 finite displacements for the vibrations, at 0 K", "program": "dft", "known_error": "In our tests against measurements, in r²SCAN, electronic permittivities of main-group and closed-shell compounds were typically 4% too high (65 crystals), and static ones under 20 were 4% off (85, mostly measured at room temperature)."}, "notes": ["The indices and the reflectance, at normal incidence, hold well below the gap and above the vibrations, and the polarisability is by Clausius and Mossotti's relation. A single permittivity is a mean over directions, and the single index and the reflectance follow from the mean electronic permittivity. The principal indices are listed lowest first, and the birefringence is their spread.", "Tensors have x along a and y in the plane of a and b, and a Born tensor is that of the atom at its site's listed position, with a row for each direction of the field.", "The listed frequencies are harmonic, at Γ and transverse, with each degenerate set given once. Stability away from Γ wasn't calculated.", "The static permittivity is for a cell that keeps its shape, so it leaves out any part from a piezoelectric strain.", "The remaining notes are on the crystal's structure and ground state.", "The gap in r²SCAN+rVV10 is typically 20 to 30% too narrow, by our tests."], "values": {"static_permittivity": 9.3, "electronic_permittivity": 6.34, "ionic_permittivity": 2.96, "refractive_index": 2.52, "principal_refractive_indices": [2.512, 2.521, 2.521], "birefringence": 0.01, "reflectance_below_the_gap": 0.186, "electronic_polarisability_Å3_per_formula_unit": 26.9, "static_permittivity_tensor": [[9.07, 0, 0], [0, 9.07, 0], [0, 0, 9.77]], "electronic_permittivity_tensor": [[6.36, 0, 0], [0, 6.36, 0], [0, 0, 6.31]], "born_charges_e": [{"site": "Zn", "mean": 2.04, "tensor": [[2.17, -0.43, 0], [0.43, 2.17, 0], [0, 0, 1.79]]}, {"site": "In", "mean": 2.81, "tensor": [[2.56, -0.01, 0], [0.01, 2.56, 0], [0, 0, 3.29]]}, {"site": "Al", "mean": 2.46, "tensor": [[2.53, 0.76, 0], [-0.76, 2.53, 0], [0, 0, 2.34]]}, {"site": "Se", "mean": -1.83, "tensor": [[-1.9, -0.53, -0.55], [-0.37, -1.73, 0.33], [-0.32, 0.18, -1.85]]}], "infrared_active_frequencies_cm-1": [74, 97, 105, 108, 190, 211, 212, 215, 343, 367], "permittivity_that_each_adds": [0.03, 0.08, 0.1, 0.52, 0.87, 0.09, 0.27, 0.29, 0.52, 0.19], "other_optical_frequencies_cm-1": [140, 185, 203], "highest_polar_longitudinal_frequency_cm-1": 385}, "structure": {"cell": {"a": 5.557, "c": 11.404}, "sites": [["Zn", "2a", 0, 0, 0], ["In", "2c", 0, 0.5, 0.25], ["Al", "2b", 0, 0, 0.5], ["Se", "8g", 0.2195, 0.2703, 0.6249]], "relaxed_in": "r²SCAN+rVV10", "starting_structure": "a calculated one from the Open Quantum Materials Database"}, "ground_state": {"method": "r²SCAN+rVV10", "program": "dft", "energy_above_hull_meV_per_atom": 2, "magnetic_order": "none"}, "notes_on_the_results": {"notes": ["Of the 2.96 that the ions add to the mean permittivity, 0.87 comes from the vibration at 190 cm⁻¹ (kinetic energy 55% Zn and 41% Se), 0.52 from that at 343 cm⁻¹ (83% Al and 16% Se) and 0.52 from that at 108 cm⁻¹ (58% Se and 30% In). The polar vibrations' mean frequency, weighted by what each adds and taken over inverse squares, is 166 cm⁻¹. That leaves out those under 97 cm⁻¹, which together add only 0.03.", "The lowest optical vibration's kinetic energy is 46% Se, 27% Zn and 25% In, and the highest one's 83% Al and 15% Se."]}, "run_times": {"this_property": ["r²SCAN+rVV10 finite-difference Γ-point phonons with their ground state (7 atoms, 75 k-points): 34 s on 16 vCPUs (AMD EPYC).", "r²SCAN DFPT permittivity and Born charges with their ground state (7 atoms, 75 k-points, further k-points of its own for the field's response): 12 s on 16 vCPUs (AMD EPYC).", "Together these used 12 vCPU-minutes."]}}